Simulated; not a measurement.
{"formula": "NbCr3Ga2C2", "space_group": "P3m1", "property": "relaxed structure and formation energy", "method": {"name": "r²SCAN", "program": "dft", "known_error": "On magnetic metals in our tests, it missed measured formation enthalpies by 0.08 eV per atom and volumes by 2% on average. Its competing phases and elements may have used any of our builds. Put on one zero, their energies agreed within 0.13 meV per atom in nine of ten, but about one magnetic run in fifty ended in another state."}, "notes": ["A learned potential took the relaxation's first steps, and DFT finished it. No distortion of lower symmetry was looked for, except any that an order of spins or orbitals brings, so the crystal may be unstable against one.", "The hull is built from a list of measured and predicted phases of these elements, in the same method. Most of those were relaxed by a learned potential and then loosely by DFT, which in a few left the potential's cell as it was.", "In our tests the cohesive energies of 22 transition metals missed by 0.4 eV per atom on average, and a compound carries its elements' errors in proportion.", "The states at the Fermi level are averaged over about 0.1 eV.", "A label such as Cr1 counts that element's sites, in the structure's order.", "The formation energy is relative to bcc Nb, antiferromagnetic bcc Cr, α-Ga and graphite.", "Our list of phases has no other structure of this formula, so none was compared.", "r²SCAN puts the magnetic metals Cr, Fe and Co too low in energy beside many of their compounds, so one that has been made can seem unstable, most of all where that element is among its competing phases. In our tests, the formation energies of CoSb, Co₂P, Zr₂Co, HfCo₂, FeGe, FeSi and Cr₃Si lay about 0.1 to 0.2 eV per atom above measured ones, but those of Pt's alloys with Cr or Fe (CrPt₃, FePt, FePt₃ and Fe₃Pt) lay about as far below.", "r²SCAN can give a metal moments that are too large, or that the real one lacks, and can choose the wrong order."], "caution": "Some of these results are doubtful; see the notes after them.", "values": {"formation_energy_eV_per_atom": -0.207, "energy_above_hull_meV_per_atom": 37, "cohesive_energy_eV_per_atom": 4.93, "band_gap_eV": 0.0, "states_at_fermi_level_per_eV_per_atom": 0.26, "unenhanced_sommerfeld_coefficient_mJ_per_K2_per_mol_of_atoms": 0.62, "density_g_per_cm3": 6.79, "volume_Å3_per_atom": 12.61, "magnetic_order": "ferrimagnetic", "kind_of_order_is_decided_in_this_method": false, "net_moment_μB_per_formula_unit": 1.49, "dimensions_of_bonding": 3, "is_polar": true, "nearest_neighbours_Å": {"Cr–C": 1.98, "Nb–C": 2.21, "Cr–Ga": 2.71}, "neighbours": {"Nb": "3 C at 2.21 Å, 3 Ga at 2.83 Å, 3 Cr at 2.89 Å and 6 Nb at 3.01 Å", "Cr1 and Cr2": "3 C at 2.01 to 2.02 Å, 9 Cr (3 at 2.68 and 6 at 3.01 Å) and 3 Ga at 2.71 to 2.73 Å", "Cr3": "3 C at 1.98 Å, 3 Ga at 2.71 Å, 3 Nb at 2.89 Å and 6 Cr at 3.01 Å", "Ga1": "6 Cr at 2.71 Å and 6 Ga at 3.01 Å [anticuboctahedron]", "Ga2": "3 Cr at 2.73 Å, 3 Nb at 2.83 Å and 6 Ga at 3.01 Å [anticuboctahedron]", "C1": "6 Cr (3 at 2.01 and 3 at 2.02 Å) [CCr₆ octahedron, angles 83 to 97°]", "C2": "3 Cr at 1.98 Å and 3 Nb at 2.21 Å [CCr₃Nb₃ octahedron, angles 86 to 99°]"}, "lowest_mixture_of_other_formulas": [{"formula": "Cr2GaC", "space_group": "P6_3/mmc", "share_of_atoms": 0.583, "formation_energy_eV_per_atom": -0.105, "structure_is_from": "the Materials Project"}, {"formula": "Nb6C5", "space_group": "C2/m", "share_of_atoms": 0.229, "formation_energy_eV_per_atom": -0.699, "structure_is_from": "the Materials Project"}, {"formula": "CrGa", "space_group": "P4/mmm", "share_of_atoms": 0.153, "formation_energy_eV_per_atom": -0.126, "structure_is_by_analogy": true}, {"formula": "CrGa4", "space_group": "Im-3m", "share_of_atoms": 0.035, "formation_energy_eV_per_atom": -0.105, "structure_is_from": "the Materials Project"}], "energy_above_that_mixture_meV_per_atom": 37}, "structure": {"cell": {"a": 3.011, "c": 12.846}, "sites": [["Nb", "1a", 0, 0, 0], ["Cr", "1a", 0, 0, 0.3383], ["Cr", "1b", "1/3", "2/3", 0.4969], ["Cr", "1b", "1/3", "2/3", 0.8203], ["Ga", "1a", 0, 0, 0.6589], ["Ga", "1b", "1/3", "2/3", 0.174], ["C", "1c", "2/3", "1/3", 0.4175], ["C", "1c", "2/3", "1/3", 0.8942]], "relaxed_in": "r²SCAN", "before_relaxation": {"source": "a calculated one from the Open Quantum Materials Database", "space_group": "P3m1", "cell": {"a": 2.967, "c": 12.759}, "sites": [["Nb", "1a", 0, 0, 0], ["Cr", "1a", 0, 0, 0.3371], ["Cr", "1b", "1/3", "2/3", 0.4957], ["Cr", "1b", "1/3", "2/3", 0.818], ["Ga", "1a", 0, 0, 0.6563], ["Ga", "1b", "1/3", "2/3", 0.1787], ["C", "1c", "2/3", "1/3", 0.4166], ["C", "1c", "2/3", "1/3", 0.8929]]}}, "notes_on_the_results": {"notes": ["Through its 3 C, Nb shares edges with 3 Cr, and corners with 6 Nb (Nb–C–Nb 86°) and 3 Cr. Through their 3 C, Cr1 and Cr2 each share edges with 3 Cr, and corners with 9 Cr (Cr–C–Cr 97 to 180°). Through its 3 C, Cr3 shares edges with 3 Nb, and corners with 3 Nb and 6 Cr (Cr–C–Cr 99°). That count leaves out Ga.", "The magnetic order is undecided, since the lowest states are too close to rank with confidence.", "Its electrons could fill whole bands, but these overlap the next by at least 0.81 eV."]}, "run_times": {"relaxation_and_ground_state": ["The learned potential PET-OMat, first guess at the structure, which DFT may not use (8 atoms): 11 s on 4 vCPUs (Intel Xeon).", "r²SCAN single point, 11 runs (8 atoms): from 14 s (441 k-points, light settings) to 51 s (972 k-points, spin-polarised) on 4 vCPUs (AMD EPYC), summing to 4.2 min.", "r²SCAN single point, 9 runs (spin-polarised): from 15 s (16 atoms, 338 k-points, light settings) to 34 s (16 atoms, 384 k-points, light settings) on 16 vCPUs (AMD EPYC), summing to 3.5 min.", "r²SCAN relaxation (8 atoms, 441 k-points, spin-polarised, 7 steps): 1.7 min on 16 vCPUs (AMD EPYC).", "r²SCAN single point, 5 runs (8 atoms, spin-polarised): from 38 s (576 k-points, light settings) to 1.7 min (768 k-points, light settings) on 4 vCPUs (AMD EPYC), summing to 5.9 min.", "r²SCAN single point, 5 runs (16 atoms, spin-polarised, light settings): from 2.4 min (288 k-points) to 12 min (384 k-points) on 16 vCPUs (AMD EPYC), summing to 26 min.", "r²SCAN relaxation, 6 runs (spin-polarised): from 14 s (8 atoms, 441 k-points, 5 steps) to 58 s (16 atoms, 180 k-points, 7 steps) on 16 vCPUs (AMD EPYC), summing to 3.6 min.", "r²SCAN single point with band energies (8 atoms, 972 k-points, bands at 259 k-points, spin-polarised): 22 s on 16 vCPUs (AMD EPYC).", "Together these used 10 vCPU-hours."]}}